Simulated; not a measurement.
{"formula": "SnNb2O6", "space_group": "R3", "property": "effective masses", "method": {"name": "r²SCAN without spin–orbit coupling or phonons, as the bare bands' conductivity masses, averaged over each edge's carriers at 300 K", "program": "The DFT code and BoltzTraP2 26.3.1"}, "notes": ["A carrier's mass is the harmonic mean over directions.", "The distance to the next band is the least at one k-point, among the states within 0.1 eV of the edge.", "A density-of-states mass gives the effective density of states at 300 K, and can lie under the conductivity mass where a band isn't parabolic.", "Values are capped at 50 mₑ. A heavier mass is only rough, and the interpolation's noise can make it far too light.", "Coordinates of k are in the reciprocal axes of the conventional cell.", "The remaining notes are on the crystal's structure and ground state.", "The gap in r²SCAN is typically 20 to 30% too narrow, by our tests."], "caution": "Some of these results are doubtful; see the notes after them.", "structure": {"cell": {"a": 10.56, "c": 11.664}, "sites": [["Sn", "3a", 0, 0, 0], ["Sn", "3a", 0, 0, 0.2713], ["Sn", "3a", 0, 0, 0.6055], ["Nb", "9b", 0.0043, 0.6559, 0.8281], ["Nb", "9b", 0.0184, 0.3386, 0.1247], ["O", "9b", 0.021, 0.5101, 0.4444], ["O", "9b", 0.0517, 0.3803, 0.9737], ["O", "9b", 0.0519, 0.676, 0.9789], ["O", "9b", 0.0891, 0.1781, 0.1266], ["O", "9b", 0.1793, 0.3599, 0.5034], ["O", "9b", 0.1987, 0.0998, 0.5029]], "relaxed_in": "r²SCAN", "starting_structure": "a guess, made by putting other elements into another crystal's structure, and relaxing or resizing it with learned potentials"}, "values": {"electron_mass_mₑ": 22, "electron_masses_by_direction_mₑ": {"in the ab plane": 16, "along c": "over 50"}, "electron_density_of_states_mass_mₑ": 19, "effective_density_of_conduction_states_at_300_K_per_cm3": 2.1e+21, "conduction_bottom_at": "zone-boundary point k = (0.5, 0.5, 0)", "distance_to_the_next_conduction_band_eV": 0.33, "hole_mass_mₑ": 3.4, "hole_masses_by_direction_mₑ": {"in the ab plane": "over 50", "along c": 1.2}, "hole_density_of_states_mass_mₑ": 13, "effective_density_of_valence_states_at_300_K_per_cm3": 1.1e+21, "valence_top_at": "near k = (0.09, 0.67, 0.5)", "distance_to_the_next_valence_band_eV": 0.14}, "ground_state": {"method": "r²SCAN", "program": "dft", "energy_above_hull_meV_per_atom": 29, "magnetic_order": "none"}, "notes_on_the_results": {"notes": ["Electrons, whose edge lies at the zone-boundary point k = (0.5, 0.5, 0): 16.2 mₑ in the ab plane and 95 along c, with a harmonic mean of 22.4. Their density-of-states mass, with all bands and valleys, is 19.1 mₑ. At the edge's own wavevector, the next band lies 0.35 eV higher. Among the states within 0.1 eV of the edge, that vertical distance falls to about 0.33 eV.", "Holes, whose edge lies at a point near k = (0.09, 0.67, 0.5): 51 mₑ in the ab plane and 1.19 along c, with a harmonic mean of 3.40. Their density-of-states mass, with all bands and valleys, is 12.7 mₑ. At the edge's own wavevector, the next band lies 0.50 eV lower. Among the states within 0.1 eV of the edge, that vertical distance falls to about 0.14 eV.", "HSE06 puts the valence top at zone-boundary point k = (0, 1, 0.5), so the holes' masses may differ from these.", "The remaining notes are on the crystal's structure and ground state.", "The crystal lies 29 meV per atom above another structure of this formula, a measured one (COD 9004194) in space group C2/c."], "on_the_method": {"known_error": "We have no test on bands as narrow as its electrons' and holes', whose masses depend strongly on the functional, and whose real carriers often hop as small polarons."}}, "run_times": {"this_property": ["r²SCAN single point with band energies, 5 runs (27 atoms, 32 k-points): from 11 s (bands at 32 k-points) to 79 s (bands at 320 k-points) on 16 vCPUs (AMD EPYC), summing to 4.6 min.", "r²SCAN single point with band energies (27 atoms, 32 k-points, bands at 2 k-points): 12 s on 4 vCPUs (AMD EPYC).", "BoltzTraP2, band interpolation and Boltzmann transport (27 atoms, 5 bands, 496 irreducible k-points): 6 s on 4 vCPUs (AMD EPYC).", "Together these used 75 vCPU-minutes."]}}